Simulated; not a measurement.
{"formula": "Rb3Ca2F7", "space_group": "I4/mmm", "property": "band gap", "method": {"name": "HSE06, without phonons or spin–orbit coupling, but for the values that name the coupling", "program": "dft"}, "notes": ["Coordinates of k are in the reciprocal axes of the conventional cell."], "values": {"band_gap_eV": 8.21, "gap_type": "indirect", "valence_top_at": "zone-boundary point k = (0.5, 0.5, 0)", "conduction_bottom_at": "Γ", "least_direct_gap_eV": 8.29, "least_direct_gap_at": "Γ", "band_gap_with_spin_orbit_eV": 8.2}, "structure": {"cell": {"a": 4.437, "c": 22.869}, "sites": [["Rb", "2a", 0, 0, 0], ["Rb", "4e", 0, 0, 0.186], ["Ca", "4e", 0, 0, 0.4021], ["F", "2b", 0, 0, 0.5], ["F", "4e", 0, 0, 0.3048], ["F", "8g", 0, 0.5, 0.0963]], "relaxed_in": "r²SCAN", "starting_structure": "a calculated one, made by putting other elements into a structure from the Materials Project or the Crystallography Open Database and relaxing it with the learned potential PET-OMat"}, "ground_state": {"method": "r²SCAN", "program": "dft", "energy_above_hull_meV_per_atom": 4, "band_gap_eV": 6.96, "magnetic_order": "none"}, "notes_on_the_results": {"notes": ["The gap with spin–orbit coupling is HSE06's, less the 0.01 eV that the coupling takes from the gap in r²SCAN on this structure."], "on_the_method": {"known_error": "In our tests on 19 halides to which it gave over 6 eV, HSE06 was 2 eV narrower than the measured gap on average."}}, "run_times": {"this_property": ["HSE06 single point with band energies (12 atoms, 25 k-points, bands at 5 k-points): 13 s on 16 vCPUs (AMD EPYC).", "r²SCAN+SOC single point with band energies (12 atoms, 49 k-points, with a search for the band edges over many further k-points): 10 s on 16 vCPUs (AMD EPYC).", "Together these used 6.1 vCPU-minutes.", "Of these, the runs added for a study of the band edges with spin–orbit coupling (methods run: r²SCAN+SOC) used 2.7 vCPU-minutes.", "A calculation may also rest on runs that weren't added for it."]}}